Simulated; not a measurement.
{"formula": "CaNi7O12", "space_group": "Im-3", "property": "magnetic moments under pressure", "method": {"name": "r²SCAN+U (U = 2.4 eV on Ni), from cells of slightly less and more volume with the shape and atoms relaxed, at 0 K", "program": "dft", "known_error": "In our tests of r²SCAN on three strongly magnetic metals, the net moment's fall with pressure was within 12% of the measured one in two of them, but three times too small in YFe₂, and in 29 crystals whose d ln m/d ln V was 1 or more, another meta-GGA found no magnetic order in half, and typically differed by a factor of two in the rest."}, "notes": ["The remaining notes are on the crystal's structure and ground state.", "r²SCAN+U can choose the wrong magnetic order, or give one to a crystal that really has none."], "caution": "Some of these results are doubtful; see the notes after them.", "values": {"log_moment_slope_with_log_volume": 1.89, "hydrostatic_bulk_modulus_GPa": 196}, "structure": {"cell": {"a": 7.161}, "sites": [["Ca", "2a", 0, 0, 0], ["Ni", "6b", 0, 0.5, 0.5], ["Ni", "8c", 0.25, 0.25, 0.25], ["O", "24g", 0, 0.1789, 0.3116]], "relaxed_in": "r²SCAN+U (U = 2.4 eV on Ni)", "starting_structure": "a calculated one from the Open Quantum Materials Database"}, "ground_state": {"method": "r²SCAN+U", "program": "dft", "energy_above_hull_meV_per_atom": 72, "magnetic_order": "ferromagnetic"}, "notes_on_the_results": {"notes": ["With 2% less and more volume (steps of 0.02 in ln V), and the shape and atoms relaxed, in the same magnetic order, the pressure changes by +4.13 and −3.70 GPa, which is a bulk modulus of 196 GPa.", "The integral of the spin density's size, which is 0.47 μB per atom, changes by −3.63% when squeezed and by +3.94% when stretched, so d ln m/d ln V is 1.89. The net moment doesn't change.", "Its elastic constants didn't settle whether the structure is mechanically stable, and these results are for it with its symmetry kept.", "The remaining notes are on the crystal's structure and ground state.", "The Ni ions lie on a symmetry axis and, by a rough count from the net moment, may have their d level partly filled, and no run started from a Jahn–Teller distortion that alternates from ion to ion. So r²SCAN+U could have missed a gap that needs such a distortion, or an order of the orbitals or charges.", "The crystal comes out as a metal with its U, which suits insulators: a U favours moments, and an order of charges or orbitals that would open a gap can be missed."]}, "run_times": {"this_property": ["r²SCAN+U relaxation in a fixed cell, 3 runs (20 atoms, 8×8×8 k-mesh, spin-polarised, 3 steps): 22 to 28 s each on 16 vCPUs (AMD EPYC), summing to 77 s."]}}